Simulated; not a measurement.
{"formula": "La4Ni2Rh", "space_group": "Fdd2", "property": "Bader charges", "method": {"name": "r²SCAN, with Bader's analysis of the density", "program": "our DFT code", "known_error": "In our tests on over 100 crystals, our DFT code's and VASP's mean charges of an element differed by 0.01 e in the median, and by about 0.3 e at most, in perchlorates, where our DFT code's match a calculation with all the electrons."}, "notes": ["A Bader charge is not an oxidation state: in a salt it's usually smaller, and in an alloy it also counts how the atoms share the space.", "Our own script averages the atoms' charges, and gives any maximum of the density on a bond between two like atoms of a non-metal or metalloid to those atoms.", "Electrons between the atoms, as in an electride, count as an atom's unless the density has a maximum there."], "values": {"mean_charges_e": {"La": 1.13, "Ni": -1.4, "Rh": -1.7}, "mean_basin_volumes_Å3": {"La": 24.5, "Ni": 25.4, "Rh": 29.0}}, "structure": {"cell": {"a": 12.398, "b": 12.894, "c": 8.902}, "sites": [["La", "16b", 0.0657, 0.1274, 0], ["La", "16b", 0.1199, 0.4196, 0.8575], ["Ni", "16b", 0.0668, 0.1924, 0.3033], ["Rh", "8a", 0, 0, 0.686]], "relaxed_in": "r²SCAN", "starting_structure": "a calculated one from the Alexandria database"}, "ground_state": {"method": "r²SCAN", "program": "our DFT code", "energy_above_hull_meV_per_atom": 29, "magnetic_order": "none"}, "run_times": {"this_property": ["Our DFT code, r²SCAN single point with Bader charges (14 atoms, 256 k-points): 35 s on 16 vCPUs (AMD EPYC)."]}}